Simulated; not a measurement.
{"fragment": "Ir(PF3)4", "formula": "IrP4F12", "face": "IrSi(011)", "about": "Part of a network of reactions for the thermal atomic layer deposition of IrSi on itself. The slab was cut from the crystal at rev-vdW-DF2's lattice (a = 5.556, b = 3.295, c = 6.265 Å), and is 7.4 Å thick, with its lowest 50% of atoms held and Si outermost. In rev-vdW-DF2 it had the lowest surface energy, by only 1 to 3%, of 38 endings of 9 low-index faces that aren't polar, each in its smallest cell, at chemical potentials midway between those of the film's equilibria with its two neighbouring solids. In rev-vdW-DF2's tests of this slab with Cl, CO and an adatom, a finer k-mesh than the energies' moved an energy of adsorption by up to 0.03 eV (1.6%), and more held layers by 0.07 eV (4.1%), where the percentages are of those energies' mean size.", "method": "Plane-wave PAW DFT. rev-vdW-DF2 made the structures and vibrations, from starts that learned potentials proposed, and r²SCAN+rVV10, optB88-vdW and RPBE are single points on those structures. optB88-vdW is close kin to rev-vdW-DF2, so their agreement shows little, and RPBE has no dispersion, so it binds large fragments too weakly. A star marks what is adsorbed. Each fragment is alone in its cell on a clean face, where a film that grows is crowded and rough. Energies are electronic, with no zero-point energy unless they say so. The slab is Ir48Si48, with its lowest 48 atoms held, in a cell of 1.57 nm² by 25 Å, with a dipole correction. Its k-mesh is 2×2 shifted for structures and 2×2 shifted for energies, which are extrapolated from a Gaussian smearing of 0.2 eV. Each energy had a search for lower electronic states. rev-vdW-DF2's also tested for a magnet, and the other methods have spin only where it found one. Free molecules and solids were relaxed in rev-vdW-DF2 too, in cells and meshes of their own, and each method has one cutoff for them and the slab. Atoms count as bonded within 1.22 times the sum of their covalent radii plus 0.1 Å, and hollows of different stacking aren't told apart. Wavenumbers are with the slab held still, so by the reduced mass the stretch of a bond to one of its atoms is too low, by up to about half where that atom is much the lighter.", "search": "The learned potential PET-MAD relaxed 112 starts, which were made by docking it at random sites. It then tried 96 changes to the lowest. Another learned potential relaxed 144 more starts. DFT relaxed 4 of the proposed structures.", "known_errors": ["Against 9 binding energies of H, O and small molecules on Ru, Rh and Ir, derived from measurements, the mean absolute error was 0.33 eV (29% of the mean size) in rev-vdW-DF2, 0.49 (43%) in r²SCAN+rVV10, 0.33 (29%) in optB88-vdW and 0.29 (25%) in RPBE. In rev-vdW-DF2, all of them were too strong. RPBE's error is mostly that of NH₃ and two alkanes, which it binds too weakly or not at all. In rev-vdW-DF2, 7 differences between them of over 0.2 eV (0.61 on average) were 25% off, and 100% had the right sign. So rev-vdW-DF2 missed our pass mark (0.2 eV and 25%, with differences under 50% off and 85% right in sign). Trends between faces are barely tested. No measured case had a halogen, a precursor or a large ligand, or was on Mo or a compound.", "In all 26 whole reactions that were checked against tabulated enthalpies (of metal halides, carbonyls and RuO₄), all four methods put the way from the gaseous precursor to the film too far uphill, by a mean 1.6 to 1.9 eV a molecule (47% to 57% of the mean size). Their spread doesn't show this error, and how it's shared among the steps is unknown.", "A random 75 early fragments were searched again, about three times as hard and from another seed. In rev-vdW-DF2 that found a state over 0.1 eV lower (3% of a mean formation energy) in 6 of them, by at most 0.8 eV. The larger ones among them had had about 50 to 65 starts on PET-MAD, where later ones have 112."], "first_starts_that_became_something_else_on_PET-MAD": {"Ir(PF2)2(PF3)2* + 2 F*": 25, "Ir(PF2)(PF3)3* + F*": 21, "Ir(PF3)3* + PF2* + F*": 5, "Ir(PF2)3(PF3)* + 3 F*": 4, "others": 26}, "formation_energy_eV": {"reaction": "Ir(solid) + 12 HF(g) + 4 PH3(g) → Ir(PF3)4* + 12 H2(g)", "rev-vdW-DF2": -8.68, "r²SCAN+rVV10": -10.08, "optB88-vdW": -9.35, "RPBE": -4.66, "range": "5.42 eV, 66% of their mean size (1.40 eV without RPBE)", "signs": "agree"}, "in_rev-vdW-DF2": {"bonded": "Ir to 1 Ir and 2 Si; P to 1 Ir", "bonds_to_the_slab_Å": {"Ir1–Si(s)": [2.54, 2.91], "Ir1–Ir(s)": [3.03], "P11–Ir(s)": [2.34]}, "own_bonds_Å": {"Ir1–P3": 2.31, "F2–P3": 1.57, "P3–F4": 1.58, "P3–F5": 1.57, "Ir1–P7": 2.29, "F6–P7": 1.58, "P7–F8": 1.56, "P7–F9": 1.57, "Ir1–P11": 2.49, "F10–P11": 1.61, "P11–F12": 1.73, "P11–F13": 1.76, "Ir1–P15": 2.24, "F14–P15": 1.58, "P15–F16": 1.56, "P15–F17": 1.57}, "bader_charge_e": -0.46, "bader_charges_e": {"Ir1": -0.3, "F2": -0.81, "P3": 2.45, "F4": -0.78, "F5": -0.81, "F6": -0.79, "P7": 2.5, "F8": -0.78, "F9": -0.8, "F10": -0.79, "P11": 1.85, "F12": -0.79, "F13": -0.79, "F14": -0.79, "P15": 2.55, "F16": -0.78, "F17": -0.79}, "work_function_eV": {"clean": 4.95, "with_it": 5.08}, "d_band_centre_of_the_bonded_atoms_when_clean_eV": -2.11, "largest_move_of_a_slab_atom_Å": 0.22, "wavenumbers_cm-1": "25 33 41 49 51 65 66 68 76 90 104 114 122 142 152 164 179 183 185 194 201 205 216 224 234 239 252 320 346 351 361 372 375 383 424 440 461 474 483 505 525 752 798 812 816 836 853 854 860 867 890", "poses_and_their_eV_above_it_on_the_structures_mesh": [["Ir to 1 Ir and 2 Si; P to 1 Ir", 0.0], ["Ir to 2 Ir and 2 Si; P to 2 Ir; P to 1 Ir", 0.14]], "structure_Å": "Ir1 0.00 0.00 2.07; F2 -3.33 0.70 2.25; P3 -1.89 1.23 2.58; F4 -2.09 1.37 4.13; F5 -2.04 2.76 2.25; F6 0.51 2.33 4.31; P7 1.31 1.38 3.34; F8 2.23 0.69 4.41; F9 2.32 2.46 2.81; F10 2.84 -1.78 2.97; P11 2.06 -1.34 1.63; F12 1.14 -2.79 1.84; F13 3.01 0.13 1.76; F14 -1.77 -1.29 4.43; P15 -0.62 -1.68 3.42; F16 0.41 -2.23 4.46; F17 -1.26 -3.02 2.93; Ir(s) 0.96 -0.09 -0.81; Si(s) 0.34 2.07 0.05; Si(s) -0.97 -1.31 0.12; Ir(s) 3.02 -2.04 -0.38"}, "doubts": ["Some of these results are doubtful; see the notes after them."], "notes_on_the_results": {"doubts": ["In DFT 2 of its 4 starts didn't stay whole, and the lowest of those became Ir(PF3)3* + PF2* + F*, so this minimum may be a high and short-lived one, whose energy is no guide to how strongly the face binds it."]}, "run_times": ["a search for a fragment's poses with the learned potential PET-MAD (113 atoms): 1,064 s on 16 vCPUs (AMD EPYC).", "relaxations with a learned potential, and not DFT (113 atoms): 37 s on one shared H100.", "rev-vdW-DF2 relaxation of a slab, 5 runs (96 to 113 atoms): 55 to 605 s each on 16 vCPUs (AMD EPYC, Intel Xeon).", "rev-vdW-DF2 single point on a slab, with a search for lower electronic states, 3 runs (96 to 113 atoms): 29 to 295 s each on 16 vCPUs (AMD EPYC).", "r²SCAN+rVV10 single point on a slab, with a search for lower electronic states, 2 runs (96 to 113 atoms): 116 to 232 s each on 16 vCPUs (AMD EPYC, Intel Xeon).", "optB88-vdW single point on a slab, with a search for lower electronic states, 2 runs (96 to 113 atoms): 31 s each on 16 vCPUs (AMD EPYC).", "RPBE single point on a slab, with a search for lower electronic states, 2 runs (96 to 113 atoms): 21 to 29 s each on 16 vCPUs (AMD EPYC).", "rev-vdW-DF2 force constants of an adsorbate by finite differences in the DFT code, 3 runs (113 atoms): 658 to 1,552 s each on 16 vCPUs (AMD EPYC, Intel Xeon)."]}